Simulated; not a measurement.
{"formula": "Sc4Rh2PdSn", "space_group": "R-3m", "property": "Bader charges", "method": {"name": "r²SCAN, with Bader's analysis of the density", "program": "our DFT code", "known_error": "In our tests on over 100 crystals, our DFT code's and VASP's mean charges of an element differed by 0.01 e in the median, and by about 0.3 e at most, in perchlorates, where our DFT code's match a calculation with all the electrons."}, "notes": ["A Bader charge is not an oxidation state: in a salt it's usually smaller, and in an alloy it also counts how the atoms share the space.", "Our own script averages the atoms' charges, and gives any maximum of the density on a bond between two like atoms of a non-metal or metalloid to those atoms.", "Electrons between the atoms, as in an electride, count as an atom's unless the density has a maximum there.", "The values leave out spin–orbit coupling."], "structure": {"cell": {"a": 4.688, "c": 23.153}, "sites": [["Sc", "6c", 0, 0, 0.1183], ["Sc", "6c", 0, 0, 0.3702], ["Rh", "6c", 0, 0, 0.2497], ["Pd", "3a", 0, 0, 0], ["Sn", "3b", 0, 0, 0.5]], "relaxed_in": "r²SCAN", "starting_structure": "a calculated one from the Alexandria database"}, "values": {"mean_charges_e": {"Sc": 1.55, "Rh": -1.73, "Pd": -1.53, "Sn": -1.21}, "mean_basin_volumes_Å3": {"Sc": 10.9, "Rh": 25.9, "Pd": 23.9, "Sn": 27.6}}, "ground_state": {"method": "r²SCAN", "program": "our DFT code", "energy_above_hull_meV_per_atom": 102, "magnetic_order": "none"}, "run_times": {"this_property": ["Our DFT code, r²SCAN single point with Bader charges (8 atoms, 784 k-points): 16 s on 4 vCPUs (AMD EPYC)."]}}